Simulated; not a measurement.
{"formula": "BaCuS3", "space_group": "P2_1", "property": "orbital make-up of the electronic states", "method": {"name": "r²SCAN+rVV10, with Löwdin's projections of the states", "program": "our DFT code", "known_error": "In our tests on 61 crystals, our DFT code and VASP agreed within 0.05 eV on a centre and 1 point on a share nine times in ten, but another choice of orbitals often changes a share by 10 to 60% of itself, and typically moves a centre by 0.1 eV, or by 0.3 for an early metal's d and 0.7 for a metal's p."}, "notes": ["Our DFT code projects the states on free atoms' orbitals, made orthogonal by Löwdin's method, and our own script averages over energy, so counts and shares are approximate.", "A shell's centre is the mean energy of the middle 80% of its filled states, over all its element's atoms, and its marks are the means around their 10% and 90% points. Its count includes its share of the bonds, so a formally empty shell has one too.", "Energies are from the Fermi level, and states are counted down to −12 eV, or −17 for Ba 5p and S 3p. A shell may have gaps between its marks, so its centre is a mean and needn't be a level. Weight in a distant band can pull a mark far out, and the centre too.", "Densities of states are of both spins, and are converged to about 5%, except beside narrow peaks and in dips. Those at the Fermi level are averaged over about 0.1 eV, so beside a steep edge they take in its tail.", "The rest of the states lies in shells that aren't named, such as most elements' outer s, or in no orbital, as between the atoms. Most metals' empty p shells aren't projected on, so their neighbours' counts and shares take in part of that weight.", "The empty d shell of Ba is projected on for the shares, and not for the counts.", "The d shell of Ba is wide enough to take in part of the neighbours' states, so its weight at the Fermi level can be too high.", "These states are calculated without spin–orbit coupling, which would split Ba 5p."], "values": {"filled_shells": {"Ba 5p": {"electrons_per_atom": 6.0, "centre_eV": -12.47, "lower_mark_eV": -13.2, "upper_mark_eV": -11.5}, "Cu 3d": {"electrons_per_atom": 9.6, "centre_eV": -2.68, "lower_mark_eV": -4.2, "upper_mark_eV": -1.0}, "S 3p": {"electrons_per_atom": 4.8, "centre_eV": -3.02, "lower_mark_eV": -6.4, "upper_mark_eV": -0.6}}, "states_at_the_fermi_level_per_eV_per_atom": 0.52, "mean_states_per_eV_per_atom_in_ranges_from_the_fermi_level": {"−1.5 to 0 eV": 0.77, "−0.3 to 0 eV": 0.54, "0 to 0.3 eV": 0.47, "0 to 1.5 eV": 0.13}, "shares_at_the_fermi_level_percent": {"S 3p": 66, "Cu 3d": 25, "Ba 5d": 4, "the rest": 5}, "states_at_the_fermi_level_per_eV_per_atom_of_its_element": {"Ba 5d": 0.11, "Cu 3d": 0.66, "S 3p": 0.57}}, "structure": {"cell": {"a": 4.926, "b": 6.29, "c": 7.888, "beta": 100.91}, "sites": [["Ba", "2a", 0.2556, 0, 0.2573], ["Cu", "2a", 0.4536, -0.0016, 0.845], ["S", "2a", 0.0984, 0.8928, 0.6399], ["S", "2a", 0.3008, 0.5041, 0.3764], ["S", "2a", 0.2991, 0.3035, 0.9419]], "relaxed_in": "r²SCAN+rVV10", "starting_structure": "a calculated one from the Alexandria database"}, "ground_state": {"method": "r²SCAN+rVV10", "program": "our DFT code", "energy_above_hull_meV_per_atom": 64, "magnetic_order": "none"}, "notes_on_the_results": {"notes": ["Within 1.5 eV of the Fermi level the density of states, per eV and atom and averaged over about 0.1 eV, is highest (1.10) at −0.55 eV. Within 1.5 eV of the Fermi level it is lowest (0.000) at +1.35 eV."]}, "run_times": {"this_property": ["Our DFT code, r²SCAN+rVV10 single point with density of states, 2 runs (10 atoms, 240 k-points, 1,386-point k-mesh for the density of states): 85 s to 1.7 min each on 16 vCPUs (AMD EPYC).", "Of these, the runs added for the analysis of the shells (methods run: r²SCAN+rVV10) used 23 vCPU-minutes.", "Of these, the runs added for the analysis of the Fermi level (methods run: r²SCAN+rVV10) used 27 vCPU-minutes.", "A calculation may also rest on runs that weren't added for it."]}}